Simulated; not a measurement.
{"formula": "NaNbS2", "space_group": "P6_3/mmc", "property": "surface energy and band edges", "of": {"face": "(1 0 -1 0)", "termination": "S, with NaNb at 0.99 Å beneath it as cut"}, "method": {"name": "r²SCAN on a slab, with HSE06 for the band edges that are marked so", "program": "dft", "known_error": "In our tests on ten faces, ionisation energies were on average 0.4 eV off in HSE06 and 0.8 in r²SCAN, and up to 1.1 and 1.7 too low (MgO), and seven faces' affinities 0.3 and 0.4 eV off on average, and up to 0.9 and 1.2; the surface energy is untested."}, "notes": ["The band edges given are the crystal's own.", "The surface stress is rough: in our test on one face of a metal, it went from 0.8 to 1.9 N/m with the mesh and the thickness.", "The slab is bare and stoichiometric. A learned potential (PET-OMat) chose its cut and starting positions, from which r²SCAN relaxed it, with its middle held. A reconstruction may have been missed."], "caution": "Some of these results are doubtful; see the notes after them.", "structure": {"cell": {"a": 3.416, "c": 14.148}, "sites": [["Na", "2a", 0, 0, 0], ["Nb", "2b", 0, 0, 0.25], ["S", "4f", "1/3", "2/3", 0.1402]], "relaxed_in": "r²SCAN", "starting_structure": "a measured one from the Crystallography Open Database", "slab": {"atoms": 48, "thickness_A": 17.8, "surface_cell": {"a": 3.42, "b": 14.15, "gamma": 90.0}}}, "values": {"surface_energy_J_per_m2": 1.34, "ionisation_energy_eV": 4.37, "electron_affinity_eV": 3.58, "ionisation_energy_hse06_eV": 4.53, "electron_affinity_hse06_eV": 3.4, "work_function_eV": 4.43, "gap_at_face_eV": 0.0, "tensile_surface_stress_averaged_over_directions_N_per_m": 0.4, "outer_atoms_move_out_from_slab_middle_A": {"S": 0.01}}, "ground_state": {"method": "r²SCAN", "program": "dft", "energy_above_hull_meV_per_atom": 0, "magnetic_order": "none"}, "notes_on_the_results": {"notes": ["Those differ slightly, which adds to the error of any difference between the runs, and can by itself fail a check.", "The face has states of its own at the Fermi level. Moments or a larger reconstruction could open a gap and lower the energy.", "HSE06 was run on a mesh that is coarse for a slab with no gap, so its band edges are less sure.", "The cut breaks 8.3 Na–S (2.80 Å) and 8.3 Nb–S (2.51 Å) bonds per nm², besides 8.3 Nb–Nb (3.42 Å) contacts, for the two new faces together.", "Another cut of this face gives 1.39 J/m².", "The remaining notes are on the crystal's structure and ground state.", "At its size, the gap in r²SCAN is typically 20 to 40% too narrow, by our tests, and can be under half the real one."]}, "run_times": {"this_property": ["The learned potential PET-OMat, first guess at the structure, which DFT may not use (8 atoms): 11 s on 4 vCPUs (AMD EPYC).", "The learned potential PET-OMat, screening and relaxations of candidate slabs, 3 runs (at most 128 atoms): from 53 s (1 face) to 7.5 min (14 faces) on 16 vCPUs (AMD EPYC), summing to 9.3 min.", "r²SCAN relaxation in a fixed cell, 14 runs (cell with vacuum): from 7 s (16 atoms, 28 k-points, 4 steps) to 69 s (64 atoms, 22 k-points, 4 steps) on 16 vCPUs (AMD EPYC), summing to 8.2 min.", "r²SCAN single point, 6 runs: from 11 s (16 atoms, 15 k-points, cell with vacuum) to 54 s (8 atoms, 1,408 k-points) on 4 vCPUs (AMD EPYC), summing to 2.9 min.", "r²SCAN single point, 11 runs: from 15 s (40 atoms, 12 k-points, cell with vacuum) to 81 s (64 atoms, 48 k-points, cell with vacuum) on 16 vCPUs (AMD EPYC), summing to 8.5 min.", "r²SCAN single point (32 atoms, 45 k-points, cell with vacuum): 29 s on 16 vCPUs (AMD EPYC).", "r²SCAN single point with band energies (32 atoms, 45 k-points, bands at 37 k-points, cell with vacuum): 51 s on 16 vCPUs (AMD EPYC).", "HSE06 single point with band energies (8 atoms, 128 k-points, bands at 4 k-points): 16 s on 16 vCPUs (AMD EPYC).", "HSE06 single point (8 atoms, 128 k-points): 17 s on 16 vCPUs (AMD EPYC).", "r²SCAN single point with band energies, 2 runs (8 atoms, bands at 1 k-point): 7 s (128 k-points) and 7 s (162 k-points) on 4 vCPUs (AMD EPYC).", "HSE06 single point, 5 runs (cell with vacuum): from 23 s (16 atoms, 15 k-points) to 3.3 min (40 atoms, 12 k-points) on 16 vCPUs (AMD EPYC), summing to 9.9 min.", "Together these used 10 vCPU-hours.", "These runs were for 5 cuts of its faces together."]}}